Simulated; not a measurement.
{"formula": "Ti4Te5S", "space_group": "C2/m", "property": "optical response and colour of a metal", "method": {"name": "r²SCAN", "program": "dft", "known_error": "In our tests on 21 metals, its reflectance near 633 nm missed the measured one by 4 percentage points in the median, but by 19 to 28 in copper, TiN and AuAl₂, and in an earlier test by 38 in VN."}, "notes": ["The spectrum is that of independent particles, without local fields or spin–orbit coupling. The free electrons' damping isn't calculated, but taken as 0.1 eV. The transitions between bands are smeared by 0.1 eV, and their lifetimes, which would smooth peaks and dips, are left out.", "A reflectance is a flat surface's at normal incidence, and the colour is that of its mirror reflection in daylight. They and ε are means over polarisations. The film is free-standing and has that mean ε, and the sunlight is AM1.5G. The sphere is far smaller than the wavelength, and a value for a range is a mean over photon energy. The dip is the lowest clear local minimum from 390 to 750 nm, and its place is only rough.", "The lowest plasmon is taken as the first energy at which ε₁ rises through zero with an ε₂ under 2, or under 5 if that zero is sharp. The strongest peak of energy loss can lie far higher. Over 8 eV ε₁ often grazes zero, so the plasmon can be many eV wide, and another zero could have counted. Its energy hasn't been tested against measurement."], "structure": {"cell": {"a": 16.9, "b": 3.699, "c": 7.718, "beta": 102.48}, "sites": [["Ti", "4i", 0.142, 0, 0.5723], ["Ti", "4i", 0.4982, 0, 0.7089], ["Te", "2a", 0, 0, 0], ["Te", "4i", 0.3284, 0, 0.6709], ["Te", "4i", 0.3375, 0, 0.1611], ["S", "2c", 0, 0, 0.5]], "relaxed_in": "r²SCAN", "starting_structure": "a calculated one from the Alexandria database"}, "values": {"unscreened_plasma_energy_of_free_electrons_eV": 2.25, "least_unscreened_plasma_energy_over_polarisations_eV": 0.9, "polarisation_of_plasmon_and_onset": "in the direction in which the crystal conducts best", "lowest_plasmon_eV": 18.38, "interband_onset_eV": null, "reflectance_percent": {"450 nm": 40, "550 nm": 43, "633 nm": 45, "650 nm": 46}, "permittivity_at_633_nm": {"ε1": 2.5, "ε2": 14}, "dip_in_reflectance": {"wavelength_nm": 480, "reflectance_percent": 39}, "interband_ε2": {"0.5 eV": 23, "0.75 eV": 19, "1 eV": 27, "1.25 eV": 30, "1.5 eV": 23, "2 eV": 14, "3 eV": 13, "5 eV": 6.7}, "colour_CIELAB": {"L*": 71, "a*": 2, "b*": 3, "C*": 3}, "sunlight_absorbed_by_an_opaque_piece_percent": 51, "daylight_through_a_10_nm_film_percent": 34, "width_of_hyperbolic_range_eV": 0.05, "absorption_of_a_small_sphere_in_water_um2_per_um3": {"400 to 700 nm": 16, "700 to 1350 nm": 5.4}, "mean_interband_ε2_from_800_to_2500_nm": 24}, "ground_state": {"method": "r²SCAN", "program": "dft", "energy_above_hull_meV_per_atom": 78, "magnetic_order": "none"}, "notes_on_the_results": {"notes": ["The free electrons' plasma energy is 2.25 eV (3.6 along b, 1.2 perpendicular to the bc plane and 0.9 along c). The plasmon is given for light polarised in the direction in which the crystal conducts best. That polarisation's ε₁ first rises through zero at 0.77 eV, but with an ε₂ of 17 that is too damped to count as a plasmon. The lowest zero that is sharp, or has little loss, is the plasmon at 18.38 eV.", "Up to 8 eV, the mean ε₂ of the transitions between bands has a local peak of 32 at 1.2 eV. For light polarised in the direction in which the crystal conducts best, the ε₂ of the transitions between bands is already over 1 at 0.3 eV, the lowest energy that is looked at, so no onset is given. A clear window, in which it stays under 1 just above the plasmon, is looked for only where the plasmon lies under 5 eV.", "At 633 nm, depending on the polarisation, the reflectance runs from 42 to 50%, a contrast of 8 points.", "The absorption of a small sphere of it in water has no strong, clear peak between 0.5 and 5 eV, but rises to 68 μm² per μm³ by 5 eV. The sphere's plasmon needs ε₁ near −3.5 and a small ε₂.", "From 0.3 eV, the lowest energy that is looked at, to 0.35 eV the crystal is hyperbolic: ε₁ is negative for one polarisation and positive for another, and in both larger in size than ε₂. The loss matters least at 0.30 eV, where ε is −91 + 76i along b and 33 + 22i nearly perpendicular to the ab plane. Its upper end is set by the negative ε₁, and just beyond it ε is −60 + 62i along b."]}, "run_times": {"this_property": ["r²SCAN single point with independent-particle optics (10 atoms, 288 k-points, 144-point k-mesh for the optics, 154 bands, k·p interpolation between the k-points): 64 s on 16 vCPUs (Intel Xeon)."]}}